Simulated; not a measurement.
{"formula": "Sc5Ni4Si6", "space_group": "Immm", "property": "orbital make-up of the electronic states", "method": {"name": "r²SCAN, with Löwdin's projections of the states", "program": "our DFT code", "known_error": "In our tests on 61 crystals, our DFT code and VASP agreed within 0.05 eV on a centre and 1 point on a share nine times in ten, but another choice of orbitals often changes a share by 10 to 60% of itself, and typically moves a centre by 0.1 eV, or by 0.3 for an early metal's d and 0.7 for a metal's p."}, "notes": ["Our DFT code projects the states on free atoms' orbitals, made orthogonal by Löwdin's method, and our own script averages over energy, so counts and shares are approximate.", "A shell's centre is the mean energy of the middle 80% of its filled states, over all its element's atoms, and its marks are the means around their 10% and 90% points. Its count includes its share of the bonds, so a formally empty shell has one too.", "Energies are from the Fermi level, and states are counted down to −12 eV, or −17 for Sc 3d and Si 3p. A shell may have gaps between its marks, so its centre is a mean and needn't be a level. Weight in a distant band can pull a mark far out, and the centre too.", "Densities of states are of both spins, and are converged to about 5%, except beside narrow peaks and in dips. Those at the Fermi level are averaged over about 0.1 eV, so beside a steep edge they take in its tail.", "The rest of the states lies in shells that aren't named, such as most elements' outer s, or in no orbital, as between the atoms. Most metals' empty p shells aren't projected on, so their neighbours' counts and shares take in part of that weight.", "The d shell of Sc is wide enough to take in part of the neighbours' states, so its weight in the filled states and at the Fermi level can be too high."], "structure": {"cell": {"a": 3.896, "b": 8.999, "c": 13.028}, "sites": [["Sc", "2a", 0, 0, 0], ["Sc", "4h", 0, 0.1735, 0.5], ["Sc", "4i", 0, 0, 0.2738], ["Ni", "8l", 0, 0.2677, 0.1721], ["Si", "4j", 0.5, 0, 0.4091], ["Si", "8l", 0, 0.366, 0.345]], "relaxed_in": "r²SCAN", "starting_structure": "a calculated one, made by putting other elements into a structure from the Materials Project or the Crystallography Open Database and relaxing it with the learned potential PET-OMat"}, "values": {"filled_shells": {"Sc 3d": {"electrons_per_atom": 2.0, "centre_eV": -2.23, "lower_mark_eV": -6.5, "upper_mark_eV": -0.4}, "Ni 3d": {"electrons_per_atom": 8.9, "centre_eV": -2.37, "lower_mark_eV": -3.7, "upper_mark_eV": -1.1}, "Si 3p": {"electrons_per_atom": 3.2, "centre_eV": -3.4, "lower_mark_eV": -6.4, "upper_mark_eV": -1.1}}, "states_at_the_fermi_level_per_eV_per_atom": 0.27, "mean_states_per_eV_per_atom_in_ranges_from_the_fermi_level": {"−1.5 to 0 eV": 0.61, "−0.3 to 0 eV": 0.33, "0 to 0.3 eV": 0.26, "0 to 1.5 eV": 0.42}, "shares_at_the_fermi_level_percent": {"Sc 3d": 53, "Ni 3d": 21, "Si 3p": 16, "the rest": 9}, "states_at_the_fermi_level_per_eV_per_atom_of_its_element": {"Sc 3d": 0.43, "Ni 3d": 0.22, "Si 3p": 0.11}}, "ground_state": {"method": "r²SCAN", "program": "our DFT code", "energy_above_hull_meV_per_atom": 5, "magnetic_order": "none"}, "notes_on_the_results": {"notes": ["Within 1.5 eV of the Fermi level the density of states, per eV and atom and averaged over about 0.1 eV, is highest (1.02) at the lower end of that range. Within 1.5 eV of the Fermi level it is lowest (0.25) at +0.10 eV."]}, "run_times": {"this_property": ["Our DFT code, r²SCAN single point with density of states (15 atoms, 10×10×10 k-mesh, 18×18×18 k-mesh for the density of states): 1.8 min on 16 vCPUs (AMD EPYC)."]}}